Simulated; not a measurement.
{"formula": "Sr2RhAgN", "space_group": "P4/mmm", "property": "relaxed structure and formation energy", "method": {"name": "r²SCAN", "program": "dft", "known_error": "On compounds other than oxides and halides in our tests, it missed measured formation enthalpies by 0.06 eV per atom and volumes by 1.6% on average. Its competing phases and elements may have used one too. Put on one zero, their energies agreed within 0.13 meV per atom in nine of ten, but about one magnetic run in fifty ended in another state."}, "notes": ["A learned potential took the relaxation's first steps, and DFT finished it. No distortion of lower symmetry was looked for, except any that an order of spins or orbitals brings, so the crystal may be unstable against one.", "The hull is built from a list of measured and predicted phases of these elements, in the same method. Most of those were relaxed by a learned potential and then loosely by DFT, which in a few left the potential's cell as it was.", "In our tests the cohesive energies of 22 transition metals missed by 0.4 eV per atom on average, and a compound carries its elements' errors in proportion.", "The states at the Fermi level are averaged over about 0.1 eV.", "The formation energy is relative to fcc Sr (ferromagnetic in r²SCAN, unlike the real metal; the moments lower that metal by about 8 meV per Sr atom), fcc Rh, fcc Ag and N₂ molecules.", "Our list of phases has no other structure of this formula, so none was compared."], "structure": {"cell": {"a": 5.413, "c": 3.795}, "sites": [["Sr", "2e", 0, 0.5, 0.5], ["Rh", "1a", 0, 0, 0], ["Ag", "1c", 0.5, 0.5, 0], ["N", "1b", 0, 0, 0.5]], "relaxed_in": "r²SCAN", "before_relaxation": {"source": "a calculated one from the Open Quantum Materials Database", "space_group": "P4/mmm", "cell": {"a": 5.432, "c": 3.833}, "sites": [["Sr", "2e", 0, 0.5, 0.5], ["Rh", "1a", 0, 0, 0], ["Ag", "1c", 0.5, 0.5, 0], ["N", "1b", 0, 0, 0.5]]}}, "values": {"formation_energy_eV_per_atom": -0.54, "energy_above_hull_meV_per_atom": 0, "cohesive_energy_eV_per_atom": 3.88, "band_gap_eV": 0.0, "states_at_fermi_level_per_eV_per_atom": 0.4, "unenhanced_sommerfeld_coefficient_mJ_per_K2_per_mol_of_atoms": 0.95, "density_g_per_cm3": 5.97, "volume_Å3_per_atom": 22.23, "magnetic_order": "none", "dimensions_of_bonding": 3, "is_polar": false, "nearest_neighbours_Å": {"Rh–N": 1.9, "Sr–N": 2.71, "Sr–Ag": 3.31}, "neighbours": {"Sr": "2 N at 2.71 Å (180° apart), 4 Rh at 3.31 Å and 4 Ag at 3.31 Å", "Rh": "2 N at 1.90 Å (180° apart) and 8 Sr at 3.31 Å", "Ag": "8 Sr at 3.31 Å and 2 Ag at 3.79 Å", "N": "2 Rh at 1.90 Å (180° apart) and 4 Sr at 2.71 Å [NRh₂Sr₄ octahedron]"}, "shortest_distances_of_other_pairs_Å": {"Sr–Sr": 3.79, "Rh–Rh": 3.79, "Rh–Ag": 3.83}, "lowest_mixture_of_other_formulas": [{"formula": "SrRhN", "space_group": "P4_2/mmc", "share_of_atoms": 0.4, "formation_energy_eV_per_atom": -0.658, "structure_is_from": "Alexandria"}, {"formula": "SrAg2", "space_group": "Imma", "share_of_atoms": 0.3, "formation_energy_eV_per_atom": -0.287, "structure_is_from": "the Materials Project"}, {"formula": "Sr2N", "space_group": "R-3m", "share_of_atoms": 0.2, "formation_energy_eV_per_atom": -0.683, "structure_is_from": "the Materials Project"}, {"formula": "SrRh2", "space_group": "Fd-3m", "share_of_atoms": 0.1, "formation_energy_eV_per_atom": -0.278, "structure_is_from": "the Materials Project"}], "energy_above_that_mixture_meV_per_atom": -27}, "notes_on_the_results": {"notes": ["The relaxed crystal is itself among the listed phases, one from Alexandria.", "No lower state came from starting with parallel or opposed spins."]}, "run_times": {"relaxation_and_ground_state": ["The learned potential PET-MAD, first guess at the structure, which DFT may not use (5 atoms): 13 s on 4 vCPUs (AMD EPYC).", "r²SCAN single point, 12 runs: from 7 s (5 atoms, 72 k-points, spin-polarised) to 26 s (10 atoms, 160 k-points, spin-polarised, light settings) on 4 vCPUs (AMD EPYC), summing to 2.5 min.", "r²SCAN relaxation (5 atoms, 320 k-points, 4 steps): 11 s on 4 vCPUs (AMD EPYC).", "r²SCAN single point with band energies (5 atoms, 384 k-points, bands at 198 k-points): 11 s on 4 vCPUs (AMD EPYC).", "Together these used 13 vCPU-minutes."]}}